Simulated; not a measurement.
{"film": "amorphous InGaZnO₄ (cooled at 3 K/ps)", "defect": "one added H", "method": "Plane-wave PAW DFT in VASP 6.6.1, with the potentials In_d, Ga_d_GW, Zn, O and H, at 450 eV, in a periodic amorphous cell of about 72 metal atoms, made self-consistent at the one k-point (¼, ¼, ¼). Each run begins with a rough one in PBEsol, which in a charged cell gives a BRMIX warning, as it starts from neutral atoms. Every run is a single point at a structure that r²SCAN relaxed in our DFT code, in a cell that a learned potential had quenched. A defect's structure is a minimum from a search about one site. It needn't be the lowest there, nor its charge the stable one. The cell has one defect for about 100 O, and a uniform background cancels any charge. Its O are matched to the perfect film's by the least movement, which also names any vacant site, and a distance from the defect is from the nearest of that site and its H. r²SCAN and LAK are meta-GGAs, and HSE06 is a screened hybrid. A quadrupole coupling, as NMR sees it, is C_Q = eQV_zz/h, where V_zz is the largest principal value in size of the electric field gradient at the nucleus, with the atoms at rest and no spin. η is that tensor's asymmetry, from 0 to 1, and near 1 the sign of C_Q means little. Q is 2.85783 for ²H, −25.58 for ¹⁷O, 772 for ¹¹⁵In, 107 for ⁷¹Ga and 122 for ⁶⁷Zn, in mb (Pyykkö, Mol. Phys. 116, 1328, 2018), the last good to 8%. The cores are frozen, so their polarisation is left out. The atoms described are any H, any hydroxyl's O, the nearest metal to any H on metal and, where electrons are trapped, the nearby metal or pair of metals whose spheres gain most s electrons in r²SCAN. Beside an H, those must also match the metals that hold the electrons in our DFT code. If that leaves no O or no metal, the most changed one is added, which is that within 4 Å whose 1s level the defect moves most, up or down. In, Ga and Zn count as bonded to O within 2.65, 2.35 and 2.5 Å, and to H within 2.45, 2.2 and 2.25, and H to O within 1.3.", "film's_making": "The film is modelled by 8 cubic, periodic and stoichiometric cells of 168 atoms, with no surface and no hydrogen of their own. A learned potential cooled each from a melt, at 3 K/ps from 1,900 to 700 K, at no pressure. r²SCAN relaxed the cells to zero pressure, though a cube keeps a shear stress of about 1 GPa, and aged them: it put a vacancy (neutral, and +2) or a proton at each O, or a hydride beside each metal atom, relaxed, undid that and relaxed again, and kept any form that was over 0.04 eV lower with no O–O or metal–metal bond. A wider search can still find lower ones. A sputtered or ALD film isn't made so, and its structure may differ.", "known_errors": "Against PySCF's r²SCAN with all electrons in 11 small molecules, the gradients at In, Ga and Zn were on average 10 to 12% too small with the usual potentials, and 2 to 4% with semicore ones, which free the next s and p shells. With either they were about 4% too small at O, and 3% too large at H. In four cells of amorphous InGaZnO₄, semicore potentials raised In's by 10%, Ga's by 9% and Zn's by 4%. No value here is corrected for that. In five defects' cells with the usual potentials, a cutoff of 600 eV or four k-points moved an element's in r²SCAN by under 1% on average. No larger cell was tried, and no second code has repeated a film.", "lab_check": "Against seven measured couplings of Zn, Ga and O in crystalline oxides and hydroxides, r²SCAN's median miss was 20%, which misses our bar of 15%, LAK's 20% and HSE06's 18%. r²SCAN's were 20 to 26% too small at three Ga, 43% at the one Zn, and up to 17% too large at three O. With semicore potentials, which we tried afterwards, its median miss was 18%. We found none at In or H, or in a film.", "series": "Quadrupole couplings: added H atoms in amorphous InGaZnO₄ (cooled at 3 K/ps)", "cell": {"name": "cell 8, site 166", "atoms_with_no_defect": "In24 Ga24 Zn24 O96", "side_Å": 12.8, "film's_density_g/cm³": 5.88}, "charge": "−1", "hydrogen_is": "H on metal", "atoms_within_4_Å_of_the_defect_or_described_below,_by_their_numbers_in_this_cell,_xyz_in_Å": "H 168: 0.00 0.00 0.00; In 8: 1.59 0.81 -0.66; Zn 54: -0.58 -1.37 1.21; Zn 60: -2.39 -0.02 -0.69; O 157: -1.27 -1.80 -1.50; O 139: 1.35 -2.03 1.36; O 121: -2.50 -0.71 1.24; O 111: -0.80 1.41 2.41; O 167: 1.09 2.69 0.22; O 166: 2.14 -0.70 -2.07; O 72: 0.65 1.96 -2.39; O 134: -2.53 1.96 0.00; O 88: 3.07 0.40 0.85; In 3: -0.89 2.90 1.06; In 12: 0.74 -2.12 -2.39; Ga 27: 3.00 -1.37 1.38; O 122: -1.08 -3.35 0.98; O 138: -2.54 0.32 -2.68; O 105: -0.56 -1.96 3.27; Ga 46: -1.49 -3.60 -0.83", "about_this_form": ["This form came from a search for H on metal, which usually isn't the lowest at this charge: in r²SCAN a hydroxyl beside a metal–metal bond is often lower.", "The film doesn't go back once this defect is undone, so its changes include a lasting rearrangement."], "nuclei": [{"nucleus": "²H of atom 168", "is": "an H on metal", "neighbours_(and_how_many_O_each_metal_has)": "In at 1.90 Å (5 O), Zn at 1.92 Å (4 O); nearest O at 2.67 and 2.79 Å", "C_Q_MHz": {"r²SCAN": 0.045, "LAK": 0.047, "HSE06": 0.047}, "η": {"r²SCAN": 0.25, "LAK": 0.25, "HSE06": 0.26}}, {"nucleus": "¹⁷O of atom 122", "is": "the most changed O within 4 Å", "neighbours_(and_how_many_O_each_metal_has)": "Ga at 1.87 Å (5 O), Zn at 2.05 Å (4 O), In at 2.14 Å (6 O), Zn at 2.17 Å (5 O)", "from_the_defect_Å": 3.65, "in_the_perfect_film": "Ga at 1.84 Å (4 O), Zn at 2.10 Å (5 O), Zn at 2.10 Å (5 O), In at 2.20 Å (6 O)", "moved_from_there_Å": 0.1, "in_the_perfect_film_in_r²SCAN": {"C_Q_MHz": 3.79, "η": 0.79}, "C_Q_MHz": {"r²SCAN": 3.49, "LAK": 3.35, "HSE06": 3.62}, "η": {"r²SCAN": 0.91, "LAK": 0.9, "HSE06": 0.95}}, {"nucleus": "¹¹⁵In of atom 8", "is": "the nearest metal to an H on metal", "neighbours": "O at 2.13, 2.14, 2.15, 2.27 and 2.28 Å; H at 1.90 Å; nearest metal Ga at 3.12 Å", "from_the_defect_Å": 1.9, "in_the_perfect_film": "O at 2.14, 2.15, 2.15, 2.18, 2.25 and 2.29 Å; nearest metal Ga at 3.10 Å", "moved_from_there_Å": 0.1, "in_the_perfect_film_in_r²SCAN": {"C_Q_MHz": 135, "η": 0.51}, "C_Q_MHz": {"r²SCAN": 102, "LAK": 102, "HSE06": 107}, "η": {"r²SCAN": 0.77, "LAK": 0.77, "HSE06": 0.79}}], "other_atoms_within_4_Å": {"columns": "the atom (and its neighbours), its distance from the defect in Å, C_Q in MHz in the perfect film in r²SCAN, the same here in r²SCAN, LAK and HSE06, and η here in r²SCAN", "rows": ["Zn 54 (4 O and 1 H, was 5 O) 1.92 22.3 16.6 17.3 17.2 0.96", "Zn 60 (5 O, was 6 O) 2.48 -12.9 21.1 21.8 -21.3 0.98", "O 157 (In2GaZn, was In2Zn2) 2.67 2.21 -1.17 1.17 -1.20 0.95", "O 139 (InGaZn) 2.79 -4.71 -4.64 -4.36 -4.83 0.82", "O 121 (In2Zn2) 2.88 3.73 3.50 3.32 3.65 0.47", "O 111 (In2Ga) 2.90 3.18 3.89 3.57 4.09 0.23", "O 167 (In3Zn) 2.91 -2.74 2.35 2.15 2.54 0.99", "O 166 (In3) 3.06 4.74 5.94 5.51 6.22 0.48", "O 72 (In2GaZn) 3.16 1.64 1.90 1.79 2.03 0.40", "O 134 (In2GaZn) 3.20 1.41 1.31 1.18 1.46 0.34", "O 88 (InGa2) 3.21 2.46 2.16 1.96 2.28 0.10", "In 3 (5 O) 3.21 352 350 345 369 0.79", "In 12 (6 O) 3.28 -365 -315 -312 -332 0.28", "Ga 27 (4 O) 3.58 -20.2 -20.7 -20.8 -21.8 0.66", "O 138 (In2GaZn) 3.71 1.96 1.58 1.55 -1.59 0.89", "O 105 (InZn3) 3.86 -2.35 -2.52 -2.45 -2.47 0.45", "Ga 46 (5 O, was 4 O) 3.99 17.1 10.7 10.8 10.9 0.29"]}, "run_times": ["r²SCAN ground state, with core levels and field gradients, in VASP, 2 runs (168 to 169 atoms): 695 to 799 s each on 16 vCPUs (AMD EPYC).", "LAK ground state, with core levels and field gradients, in VASP (169 atoms): 1,024 s on 16 vCPUs (AMD EPYC).", "HSE06 ground state, with core levels and field gradients, in VASP (169 atoms): 4,276 s on 16 vCPUs (Intel Xeon)."]}